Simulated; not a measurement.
{"formula": "AcMnO2S", "space_group": "Cmcm", "property": "refractive index and optical absorption", "method": {"name": "r²SCAN by independent particles, moved to HSE06's gap, without excitons, local fields, phonons or spin–orbit coupling", "program": "dft", "known_error": "We have no test on magnets, and in our tests on 54 other crystals with direct gaps over 1.2 eV, it missed the refractive index measured below the gap by 3% on average."}, "notes": ["In a magnet one shift for all transitions is crude, and those within an ion's own shell, which colour many such crystals, are missing.", "The onsets share the error of HSE06's gap. In our tests on 44 magnetic insulators of 3d metals, HSE06 missed the measured gap, mostly an edge of absorption, by 0.7 eV on average, and was usually too wide.", "The remaining notes are on the crystal's structure and ground state.", "r²SCAN can choose the wrong magnetic order, or give one to a crystal that really has none."], "caution": "Some of these results are doubtful; see the notes after them.", "structure": {"cell": {"a": 5.739, "b": 11.878, "c": 5.395}, "sites": [["Mn", "4c", 0, 0.003, 0.25], ["Ac", "4c", 0, 0.6388, 0.25], ["O", "8e", 0.2304, 0, 0], ["S", "4c", 0, 0.2317, 0.25]], "relaxed_in": "r²SCAN", "starting_structure": "a calculated one from the Alexandria database"}, "values": {"refractive_index_at_long_wavelengths": 2.18, "electronic_permittivity": 4.76, "refractive_index_at_589_nm": 2.26, "refractive_index_at_589_nm_by_polarisation": {"along a": 2.28, "along b": 2.18, "along c": 2.31}, "birefringence_at_long_wavelengths": 0.128, "birefringence_at_589_nm": 0.132, "abbe_number": 21, "onset_of_direct_absorption_at_1_per_μm_eV": 3.42, "onset_above_band_gap_eV": 0.16, "onset_of_direct_absorption_at_10_per_μm_eV": 4.04, "direct_absorption_at_589_nm_per_μm": 0, "efficiency_of_an_ideal_solar_cell_0.5_μm_thick_by_direct_absorption_percent": 1.2}, "ground_state": {"method": "r²SCAN", "program": "dft", "energy_above_hull_meV_per_atom": 11, "magnetic_order": "antiferromagnetic"}, "notes_on_the_results": {"notes": ["Every transition is moved up by 1.23 eV, which makes the least direct gap 3.38 eV, as in HSE06. The band gap in HSE06 is 3.26 eV, and without phonons nothing is absorbed between the two.", "The transition across r²SCAN's least direct gap is weak: its Kane energy 2|p|²/m is 0.02 eV, as a mean over polarisations (0.03 along a, 0.02 along b and 0.01 along c). That is summed over the 2 transitions within about 0.03 eV of the lowest. The first transition at that point whose mean Kane energy is 1 eV or more lies 2.65 eV higher.", "Some polarisation reaches 1 per μm at 3.39 eV, and at 3.57 eV all of them do, a spread of 0.17 eV. By axis, it is first reached at 3.41 eV along a, 3.41 eV along b and 3.56 eV along c.", "Up to 10 eV, the mean ε₂, smoothed by 0.1 eV, has peaks of 4.4 at 5.0 eV, 5.4 at 6.7 eV and 6.7 at 8.3 eV.", "The order of its spins splits polarisations that the given structure makes alike, so the spread of the onsets is unsure, and the birefringence may owe something to that order.", "The remaining notes are on the crystal's structure and ground state.", "Without a U, the gap in r²SCAN of a compound with moments on an open d shell can be several times too narrow."]}, "run_times": {"this_property": ["HSE06 single point with band energies (20 atoms, 12 k-points, bands at 9 k-points, spin-polarised): 40 s on 32 vCPUs (AMD EPYC).", "r²SCAN single point with independent-particle optics, 2 runs (20 atoms, 120 k-points, spin-polarised): 2.0 min (1 k-point for the optics, 100 empty bands) and 32 min (141 empty bands, k·p interpolation between the k-points) on 16 vCPUs (Intel Xeon).", "Together these used 9.5 vCPU-hours."]}}